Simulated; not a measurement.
{"formula": "La13Mg3", "space_group": "Amm2", "property": "electric field gradients and quadrupole couplings", "method": {"name": "r²SCAN", "program": "dft", "known_error": "In our tests on 74 crystals, 83 quadrupole couplings of various elements lay typically 10% from the measured ones, and within 25% four times in five, though small ones can be far off."}, "notes": ["The gradients are for atoms at rest. Vzz is the tensor's principal value of largest size. A coupling is the size of eQVzz/h, for the isotope's tabulated quadrupole moment Q (Stone, IAEA, INDC(NDS)-0833, 2021). A site's number counts its element's sites in the structure's order."], "caution": "Some of these results are doubtful; see the notes after them.", "values": {"sites": {"La1": {"Vzz_1e21_V_per_m2": 3.69, "asymmetry": 0.51, "Vzz_axis": "along a", "isotope": "139La", "quadrupole_coupling_size_MHz": 18.4, "highest_NQR_line_MHz": 3.83}, "La2": {"Vzz_1e21_V_per_m2": 4.72, "asymmetry": 0.5, "Vzz_axis": "along a", "isotope": "139La", "quadrupole_coupling_size_MHz": 23.5, "highest_NQR_line_MHz": 4.91}, "La3": {"Vzz_1e21_V_per_m2": -2.28, "asymmetry": 0.47, "Vzz_axis": "along a", "isotope": "139La", "quadrupole_coupling_size_MHz": 11.4, "highest_NQR_line_MHz": 2.38}, "La4": {"Vzz_1e21_V_per_m2": -3.55, "asymmetry": 0.69, "Vzz_axis": "along b", "isotope": "139La", "quadrupole_coupling_size_MHz": 17.7, "highest_NQR_line_MHz": 3.6}, "La5": {"Vzz_1e21_V_per_m2": -14.1, "asymmetry": 0.72, "Vzz_axis": "along a", "isotope": "139La", "quadrupole_coupling_size_MHz": 70.1, "highest_NQR_line_MHz": 14.2}, "La6": {"Vzz_1e21_V_per_m2": 10.3, "asymmetry": 0.85, "Vzz_axis": "towards a neighbouring La", "isotope": "139La", "quadrupole_coupling_size_MHz": 51.5, "highest_NQR_line_MHz": 10.2}, "La7": {"Vzz_1e21_V_per_m2": -10.0, "asymmetry": 0.49, "Vzz_axis": "at 88° to its shortest bond (to La)", "isotope": "139La", "quadrupole_coupling_size_MHz": 49.9, "highest_NQR_line_MHz": 10.4}, "Mg1": {"Vzz_1e21_V_per_m2": 0.11, "asymmetry": 0.18, "isotope": "25Mg", "quadrupole_coupling_size_MHz": 0.546, "highest_NQR_line_MHz": 0.163}, "Mg2": {"Vzz_1e21_V_per_m2": 0.28, "asymmetry": 0.42, "isotope": "25Mg", "quadrupole_coupling_size_MHz": 1.37, "highest_NQR_line_MHz": 0.398}}}, "structure": {"cell": {"a": 11.366, "b": 8.66, "c": 11.315}, "sites": [["La", "2a", 0, 0, 0], ["La", "2a", 0, 0, 0.3978], ["La", "2b", 0.5, 0, 0.4041], ["La", "4c", 0.2439, 0, 0.2022], ["La", "4d", 0, 0.205, 0.6965], ["La", "4e", 0.5, 0.2511, 0.1779], ["La", "8f", 0.2515, 0.2423, 0.9421], ["Mg", "2b", 0.5, 0, 0.9273], ["Mg", "4c", 0.2622, 0, 0.6882]], "relaxed_in": "r²SCAN", "starting_structure": "a calculated one from the Alexandria database"}, "ground_state": {"method": "r²SCAN", "program": "dft", "energy_above_hull_meV_per_atom": 47, "magnetic_order": "none"}, "notes_on_the_results": {"notes": ["At Mg1 and Mg2, a coarser mesh of k-points may change the gradient by up to a quarter, or by 0.04 × 10²¹ V/m² where it is small.", "Where the asymmetry is near 1, Vzz's sign and axis say little."]}, "run_times": {"this_property": ["r²SCAN single point with electric field gradients, 2 runs (16 atoms): 29 s (144 k-points) and 42 s (360 k-points) on 16 vCPUs (AMD EPYC)."]}}